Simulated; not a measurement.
{"guest": "Co", "face": "Ir(111)", "about": "Co in place of Ir, from the face inwards. That bears on whether it gathers at the face of a growing film of Ir, or is buried in it. The face was cut from the crystal with a = 3.86 Å.", "method": "Plane-wave PAW DFT in VASP 6.6.1, with its usual datasets at 450 eV. rev-vdW-DF2 made the structures, from the proposals of the learned potential PET-MAD. RPBE, BEEF-vdW and r²SCAN+rVV10 are single points on those, with all lengths scaled to each one's own lattice. The face is an ideal one, in a small cell with no other defect, and energies are electronic unless they say otherwise. The slab is Ir54, 11.1 Å thick with its lowest 18 atoms held, in a cell of 0.58 nm² by 24.6 Å. Its k-mesh is 3×3 for structures and 4×4 shifted for energies, which are extrapolated from a Gaussian smearing of 0.2 eV, and have a dipole correction. The guest's runs have spin, starting with a moment on the guest or from another method's orbitals, and rev-vdW-DF2's nonlocal term has its form for spin. Against rev-vdW-DF2's, lengths are +0.7% in RPBE, +0.6% in BEEF-vdW, -0.4% in r²SCAN+rVV10. The guest is counted from ferromagnetic solid Co, and the atom that it replaces from solid Ir.", "search": "One Ir atom was replaced in each of 3 of its planes. At each site, PET-MAD relaxed 32 starts up to 1.5 Å off the site, and DFT the lowest one or two that stayed within 2.4 Å of it and left the other atoms on theirs. Any structure in which whole planes of the film had slid was set aside, even if lower, since these values are for the unfaulted film. The guest may be lower between the atoms, on top of the face, or where a neighbour has filled the site, none of which is sought here, and nor is any barrier.", "known_errors": ["Our check against measurements, mostly quoted ones, had only lone atoms in pure metals, with no halogen and only two on a lattice site. It added the interstitials' zero-point energies. For the deepest H's energy against the enthalpy of solution in the bulk, in 14 cases (H), rev-vdW-DF2 was off by a mean 0.11 eV (24% of their mean size), and by 21% in the changes between them, which met our mark. The first figure is 42% in RPBE, 52% in BEEF-vdW and 23% in r²SCAN+rVV10. For the face's state against the deepest, beside the enthalpy of segregation, in 15 cases (C, S, Si and H), rev-vdW-DF2 was off by a mean 0.29 eV (23% of their mean size), and by 56% in the changes between them, which missed our mark. The first figure is 25% in RPBE, 25% in BEEF-vdW and 30% in r²SCAN+rVV10. Those on a lattice site were off by 0.70 eV (50%) and 0.75 eV (79%), against measurements that we had marked beforehand as weak.", "In random samples, the differences between a case's states and tops moved by a mean 0.01 eV (1% of their mean size) and at most 0.10 eV, in 174 cases, with two more k-points each way in rev-vdW-DF2. Lone atoms' formation energies then moved by a mean 0.01 eV (1% of their mean size) and at most 0.14 eV, in 171 cases. The Bader charges' grid wasn't tested.", "Our DFT code, a second code with its own datasets, differed on the energies between states and tops by a mean 0.02 eV (1% of their mean size) and at most 0.14 eV, in 122 cases, and in r²SCAN+rVV10 by a mean 0.02 eV (1% of their mean size) and at most 0.15 eV, in 122 cases. It didn't repeat the formation energies.", "On lattice sites, a larger slab moved those differences in rev-vdW-DF2 by a mean 0.11 eV (13% of their mean size) and at most 0.53 eV, in 18 cases, and the formation energies by a mean 0.09 eV (5% of their mean size) and at most 0.59 eV, in 20 cases.", "Between the atoms, a larger slab moved those differences in rev-vdW-DF2 by a mean 0.08 eV (4% of their mean size) and at most 0.37 eV, in 9 cases, and the formation energies by a mean 0.05 eV (4% of their mean size) and at most 0.20 eV, in 9 cases.", "With three times the starts, on the same potential, 1 of 119 states and 1 of 15 tops were new or over 0.05 eV lower."], "sites": [{"site_under_the_outermost_atoms_Å": 0.0, "the_guest_lies": "in the site", "formation_energy_eV": {"rev-vdW-DF2": 0.19, "RPBE": 0.15, "BEEF-vdW": 0.16, "r²SCAN+rVV10": 0.09, "range": "0.10 eV, 68% of their mean size", "signs": "agree"}, "energy_over_that_at_4.4_Å_eV": {"rev-vdW-DF2": 0.0, "RPBE": 0.0, "BEEF-vdW": -0.04, "r²SCAN+rVV10": -0.12, "range": "0.12 eV, of values near zero", "signs": "too near zero to tell"}, "in_rev-vdW-DF2": {"move_off_the_site_Å": 0.06, "height_over_the_clean_face's_outermost_atoms_Å": -0.06, "nearest_neighbours_Å": {"Ir": [2.62, 2.62, 2.62, 2.73, 2.73, 2.73, 2.73, 2.73, 2.73]}, "bader_charge_e": 0.39, "largest_move_of_a_film_atom_Å": 0.02, "change_of_the_cell's_moment_μB": 1.7, "it_and_its_neighbours_Å": "Co 0.00 0.00 -0.06; Ir 0.00 -1.56 -2.17; Ir 1.35 0.78 -2.17; Ir -1.35 0.78 -2.17; Ir 1.37 -2.36 -0.01; Ir -1.37 -2.36 -0.01; Ir 2.73 0.00 -0.01; Ir -2.73 0.00 -0.01; Ir 1.36 2.37 -0.01; Ir -1.36 2.37 -0.01"}}, {"site_under_the_outermost_atoms_Å": 2.2, "the_guest_lies": "in the site", "formation_energy_eV": {"rev-vdW-DF2": -0.02, "RPBE": -0.1, "BEEF-vdW": -0.05, "r²SCAN+rVV10": -0.18, "range": "0.16 eV, of values near zero", "signs": "too near zero to tell"}, "energy_over_that_at_4.4_Å_eV": {"rev-vdW-DF2": -0.22, "RPBE": -0.25, "BEEF-vdW": -0.26, "r²SCAN+rVV10": -0.39, "range": "0.17 eV, 61% of their mean size", "signs": "agree"}, "in_rev-vdW-DF2": {"move_off_the_site_Å": 0.02, "height_over_the_clean_face's_outermost_atoms_Å": -2.2, "nearest_neighbours_Å": {"Ir": [2.65, 2.65, 2.65, 2.69, 2.69, 2.69, 2.72, 2.72, 2.72, 2.72, 2.72, 2.72]}, "bader_charge_e": 0.46, "largest_move_of_a_film_atom_Å": 0.07, "change_of_the_cell's_moment_μB": 2.1, "it_and_its_neighbours_Å": "Co 0.00 0.00 -2.20; Ir -1.33 -0.77 -0.05; Ir 1.33 -0.77 -0.05; Ir 0.00 1.54 -0.05; Ir 1.36 0.78 -4.39; Ir -1.36 0.78 -4.39; Ir 0.00 -1.57 -4.39; Ir -1.36 2.35 -2.19; Ir 2.72 0.00 -2.19; Ir -2.72 0.00 -2.19; Ir 1.36 2.35 -2.19; Ir 1.36 -2.35 -2.19; Ir -1.36 -2.35 -2.19"}}, {"site_under_the_outermost_atoms_Å": 4.4, "the_guest_lies": "in the site", "formation_energy_eV": {"rev-vdW-DF2": 0.19, "RPBE": 0.15, "BEEF-vdW": 0.2, "r²SCAN+rVV10": 0.21, "range": "0.06 eV, 32% of their mean size", "signs": "agree"}, "in_rev-vdW-DF2": {"move_off_the_site_Å": 0.02, "height_over_the_clean_face's_outermost_atoms_Å": -4.42, "nearest_neighbours_Å": {"Ir": [2.69, 2.69, 2.69, 2.7, 2.7, 2.7, 2.71, 2.71, 2.71, 2.71, 2.71, 2.71]}, "bader_charge_e": 0.38, "largest_move_of_a_film_atom_Å": 0.05, "change_of_the_cell's_moment_μB": 1.0, "it_and_its_neighbours_Å": "Co 0.00 0.00 -4.42; Ir 1.35 -0.78 -2.23; Ir -1.35 -0.78 -2.23; Ir 0.00 1.56 -2.23; Ir -1.35 0.78 -6.62; Ir 1.35 0.78 -6.62; Ir 0.00 -1.56 -6.62; Ir 2.71 0.00 -4.41; Ir -2.71 0.00 -4.41; Ir 1.36 -2.35 -4.41; Ir -1.36 -2.35 -4.41; Ir -1.36 2.35 -4.41; Ir 1.36 2.35 -4.41"}}], "doubts": ["Some of these results are doubtful; see the notes after them."], "notes_on_the_results": {"doubts": ["The state at 2.2 Å has a moment in r²SCAN+rVV10 that differs from rev-vdW-DF2's by over 0.8 μB, so that method's structure may differ too."]}, "run_times": ["rev-vdW-DF2 single points on a crystal at several volumes in VASP, 2 runs (1 to 2 atoms): 359 to 432 s each on 16 vCPUs (AMD EPYC).", "RPBE single points on a crystal at several volumes in VASP, 2 runs (1 to 2 atoms): 35 to 76 s each on 16 vCPUs (AMD EPYC).", "BEEF-vdW single points on a crystal at several volumes in VASP, 2 runs (1 to 2 atoms): 226 to 399 s each on 16 vCPUs (AMD EPYC, Intel Xeon).", "r²SCAN+rVV10 single points on a crystal at several volumes in VASP, 2 runs (1 to 2 atoms): 80 to 214 s each on 16 vCPUs (AMD EPYC).", "a search with the learned potential PET-MAD, 4 runs (54 atoms): 45 to 63 s each on 16 vCPUs (AMD EPYC).", "rev-vdW-DF2 relaxation of a slab in VASP, with the learned potential PET-MAD choosing the steps, 5 runs (54 atoms): 878 to 13,248 s each on 16 vCPUs (AMD EPYC, Intel Xeon).", "rev-vdW-DF2 single point on a slab in VASP, with Bader's charges by critic2, 4 runs (54 atoms): 440 to 2,411 s each on 16 vCPUs (AMD EPYC, Intel Xeon).", "RPBE, BEEF-vdW and r²SCAN+rVV10 single points on a slab in VASP, 4 runs (54 atoms): 1,886 to 8,535 s each on 16 vCPUs (AMD EPYC, Intel Xeon).", "rev-vdW-DF2 test for spin in VASP (54 atoms): 1,408 s on 16 vCPUs (AMD EPYC)."]}